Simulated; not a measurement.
{"formula": "Tl5AsS4", "space_group": "C2/m", "property": "band gap", "method": {"name": "HSE06, without phonons or spin–orbit coupling, but for the values that name the coupling", "program": "dft", "known_error": "In our tests on 27 semiconductors to which it gave under 1 eV, HSE06 missed the measured gap by 0.2 eV on average."}, "notes": ["The change that spin–orbit coupling makes to the gap is from HSE06 made self-consistent with it.", "In our tests on 16 gaps under 4 eV, HSE06 with the coupling was 0.2 eV narrower than measured on average, and it can be 1 eV narrower in an ionic crystal.", "Coordinates of k are in the reciprocal axes of the conventional cell."], "values": {"band_gap_eV": 0.61, "gap_type": "direct", "valence_top_at": "zone-boundary point k = (0.5, 0.5, 0)", "conduction_bottom_at": "zone-boundary point k = (0.5, 0.5, 0)", "least_direct_gap_eV": 0.61, "band_gap_with_spin_orbit_eV": 0.52, "least_direct_gap_with_spin_orbit_eV": 0.52}, "structure": {"cell": {"a": 17.581, "b": 3.91, "c": 8.128, "beta": 107.43}, "sites": [["Tl", "2a", 0, 0, 0], ["Tl", "4i", 0.3129, 0, 0.185], ["Tl", "4i", 0.3426, 0, 0.7102], ["As", "2c", 0, 0, 0.5], ["S", "4i", 0.1529, 0, 0.5375], ["S", "4i", 0.4813, 0, 0.2774]], "relaxed_in": "r²SCAN+rVV10", "starting_structure": "a calculated one from the Alexandria database"}, "ground_state": {"method": "r²SCAN+rVV10", "program": "dft", "energy_above_hull_meV_per_atom": 85, "band_gap_eV": 0.37, "band_gap_with_spin_orbit_eV": 0.28, "magnetic_order": "none"}, "notes_on_the_results": {"notes": ["The coupling changes the ground state's gap by at most a third, and on average narrows its direct gaps by under a third of the least one, so the bands are taken not to be inverted by it."]}, "run_times": {"this_property": ["HSE06 single point with band energies, 3 runs (10 atoms): from 9 s (25 k-points, bands at 6 k-points) to 17 s (80 k-points, bands at 4 k-points) on 16 vCPUs (AMD EPYC), summing to 38 s.", "HSE06+SOC single point (10 atoms, 36 k-points): 62 s on 16 vCPUs (AMD EPYC).", "HSE06+SOC single point with band energies (10 atoms, 36 k-points, bands at 7 k-points): 93 s on 16 vCPUs (AMD EPYC).", "Together these used 51 vCPU-minutes."]}}